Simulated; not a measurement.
{"formula": "ZrTiMn", "space_group": "Imma", "property": "magnetic ordering temperature, exchange couplings and magnons", "method": {"name": "r²SCAN linear response, with a classical Monte Carlo", "program": "The DFT code and UppASD 6.0.2"}, "notes": ["The spins are turned slightly, with all the electrons free to relax, and the energy is mapped on E = −Σ J e·e over pairs of unit vectors, so a positive J favours parallel spins.", "The Curie–Weiss temperature is much rougher than an ordering temperature, and can have the wrong sign where couplings compete.", "A coupling's neighbours are the number of such pairs that an atom of its first site has, on average.", "The remaining notes are on the crystal's structure and ground state.", "r²SCAN can give a metal moments that are too large, or that the real one lacks, and can choose the wrong order.", "r²SCAN's large moments on Mn made several metals' volumes over 5% too large in our tests."], "caution": "Some of these results are doubtful; see the notes after them.", "values": {"curie_temperature_K": 426, "mean_field_temperature_K": 501, "curie_weiss_temperature_K": 501, "model_keeps_the_order": true, "magnon_bandwidth_meV": 157, "mean_spins_by_hirshfeld_partitioning_μB": {"Mn": 3.07}, "chief_couplings": [{"pair": "Mn–Mn", "distance_Å": 2.7, "neighbours": 2, "J_meV": 4.0}, {"pair": "Mn–Mn", "distance_Å": 4.63, "neighbours": 4, "J_meV": 3.3}, {"pair": "Mn–Mn", "distance_Å": 5.36, "neighbours": 4, "J_meV": 11.0}, {"pair": "Mn–Mn", "distance_Å": 5.36, "neighbours": 4, "J_meV": 6.6}, {"pair": "Mn–Mn", "distance_Å": 5.39, "neighbours": 2, "J_meV": 9.0}, {"pair": "Mn–Mn", "distance_Å": 5.39, "neighbours": 2, "J_meV": -1.0}, {"pair": "Mn–Mn", "distance_Å": 6.02, "neighbours": 4, "J_meV": 5.0}, {"pair": "Mn–Mn", "distance_Å": 7.11, "neighbours": 8, "J_meV": -5.3}, {"pair": "Mn–Mn", "distance_Å": 9.32, "neighbours": 4, "J_meV": 3.5}, {"pair": "Mn–Mn", "distance_Å": 9.32, "neighbours": 4, "J_meV": 1.7}, {"pair": "Mn–Mn", "distance_Å": 9.32, "neighbours": 8, "J_meV": -0.7}]}, "structure": {"cell": {"a": 5.392, "b": 5.388, "c": 7.537}, "sites": [["Zr", "4e", 0, 0.25, 0.6216], ["Ti", "4a", 0, 0, 0], ["Mn", "4c", 0.25, 0.25, 0.25]], "relaxed_in": "r²SCAN", "starting_structure": "a calculated one from the Alexandria database"}, "ground_state": {"method": "r²SCAN", "program": "dft", "energy_above_hull_meV_per_atom": 10, "magnetic_order": "ferrimagnetic"}, "notes_on_the_results": {"notes": ["In this calculation it is a metal. The moments on Zr (1.03 μB) and Ti (1.04 μB) count as induced, and not as spins. Induced moments are by Hirshfeld's partitioning. The spins of Mn are given the atoms' own moments, by Hirshfeld's partitioning, since the DFT code's figure for the moment that turns with each is much smaller, or of the other sign. The magnons depend on that choice, and are rough.", "All of one atom's couplings add up to: Mn +129 meV. The model fades them out between 12 and 24 Å, and each sum is of the faded ones, though the chief couplings are given whole. Couplings that aren't listed change these sums markedly.", "In the model this order is stable against every small turn, so no spiral, canting or other order lies lower.", "Couplings that oppose this order cancel 38% of those that favour it. The Monte Carlo's figure is sensitive to errors in that share.", "The magnons are from linear spin-wave theory without anisotropy, and the stiffness D of ħω = Dq² is 1590 meV Å², the geometric mean of three principal values that run from 1200 to 2600. That is an exchange stiffness A of 12 pJ/m. The stiffness is for the crystal's own net moment, which is 0.32 times the sum of the model's spins. With the two so far apart, neither stiffness is given as a value. The higher magnons would be broadened by the electrons' spin flips.", "The response is on a k-mesh of 729 points, with a smearing of 0.1 eV.", "A metal's distant couplings converge slowly. In our test on 142 metals of up to 16 atoms, by the force theorem, a k-mesh 1.5 times as fine, with the couplings faded out by 36 Å, changed the mean-field temperature by a median 1%. It changed those stiffnesses and magnon speeds that we would give as values by a median 3%, and one in ten by over 14%, and it reversed the order's stability against small turns in 9 of the metals."]}, "run_times": {"this_property": ["r²SCAN single point (6 atoms, 5×5×5 k-mesh, spin-polarised, light settings): 7 s on 4 vCPUs (AMD EPYC).", "r²SCAN single point with exchange couplings (6 atoms, 9×9×9 k-mesh, spin-polarised): 18 min on 8 vCPUs (Intel Xeon).", "UppASD, classical Heisenberg Monte Carlo temperature scan with the model's ground state and spin waves (2 spins and 1,066 couplings per cell, supercells of some thousands of spins): 7.0 min on 2 vCPUs (Intel Xeon).", "Together these used 2.6 vCPU-hours."]}}